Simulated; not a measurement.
{"material": "amorphous Ge₁₉Te₈₁", "nominal_atomic_percent": {"Ge": 19.0, "Te": 81.0}, "how_its_cells_were_made": "A learned potential (a NEP) cooled 6 melts of about 100 atoms (starting temperature 1200 K) at 0.7 K/ps, under 0.3 GPa, and another, PET-MAD, annealed them. VASP, in r²SCAN+rVV10 without spin, then relaxed each glass's atoms and volume at 0 K. The melts were cooled under a load, which was chosen to bring six trial glasses near their measured densities. So fast a quench leaves more disorder than a real glass has, and the composition may really crystallise or unmix.", "cell": "Number 3 of 6. One cell's values scatter about the glass's.", "atoms_in_the_cell": {"Ge": 19, "Te": 81}, "structure": {"method": "A learned potential's quench, last relaxed in r²SCAN+rVV10 by our DFT code.", "cubic_cell_side_angstrom": 15.241, "positions_angstrom": {"Ge": [[7.18, 7.44, 13.06], [1.57, 11.89, 1.44], [1.98, 6.16, 1.28], [9.97, 2.14, 7.83], [8.89, 0.56, 11.65], [12.94, 15.13, 7.29], [0.35, 12.18, 14.57], [4.68, 3.23, 6.73], [6.16, 1.58, 14.54], [13.03, 14.0, 2.14], [5.49, 9.24, 5.22], [13.98, 4.63, 2.88], [9.51, 11.78, 3.38], [3.08, 10.72, 8.67], [10.64, 7.11, 14.28], [1.65, 13.85, 8.25], [2.78, 9.14, 14.09], [14.49, 13.28, 4.04], [9.36, 9.23, 6.06]], "Te": [[8.81, 7.13, 0.92], [4.33, 9.5, 11.95], [5.49, 0.3, 2.88], [5.99, 14.31, 0.02], [1.36, 4.94, 11.78], [5.35, 11.62, 4.1], [3.7, 10.49, 0.88], [3.15, 6.56, 14.21], [12.42, 5.14, 14.43], [4.33, 4.54, 8.95], [5.41, 7.06, 11.17], [4.29, 6.44, 2.58], [10.6, 5.64, 4.86], [3.42, 3.14, 12.03], [14.02, 4.73, 6.64], [14.28, 7.2, 13.9], [10.12, 4.46, 11.23], [13.15, 14.11, 9.89], [9.01, 3.25, 4.83], [3.58, 7.39, 5.13], [10.44, 14.13, 2.61], [7.65, 7.86, 4.6], [6.48, 4.44, 5.03], [9.57, 7.38, 11.91], [1.21, 14.95, 4.34], [2.46, 3.88, 5.35], [11.1, 9.79, 2.67], [7.94, 2.5, 1.05], [7.31, 5.15, 8.44], [7.26, 5.4, 14.7], [0.2, 10.95, 3.42], [13.06, 12.73, 6.09], [9.57, 10.88, 14.59], [0.24, 12.56, 10.06], [15.09, 0.86, 13.37], [6.79, 2.12, 12.06], [13.2, 7.15, 7.99], [1.99, 8.27, 8.37], [11.58, 5.5, 2.13], [4.26, 12.44, 10.86], [10.92, 1.76, 10.43], [12.42, 10.18, 11.48], [7.22, 11.26, 2.12], [14.92, 9.14, 7.14], [11.67, 11.64, 9.11], [15.19, 1.15, 10.53], [7.35, 2.36, 8.5], [10.27, 5.27, 8.61], [3.96, 0.83, 6.07], [10.08, 2.32, 14.54], [1.37, 4.66, 7.84], [6.39, 13.3, 12.65], [0.33, 0.66, 7.33], [15.0, 6.52, 4.36], [0.69, 3.87, 1.24], [7.38, 10.66, 9.23], [6.96, 10.02, 13.57], [13.1, 12.81, 15.02], [12.13, 9.23, 14.51], [7.6, 15.16, 4.66], [8.09, 13.98, 9.96], [10.06, 14.9, 13.81], [13.36, 2.44, 4.22], [10.14, 11.77, 11.65], [9.12, 8.58, 8.6], [1.75, 14.2, 13.54], [11.78, 8.74, 5.16], [8.99, 11.77, 5.93], [5.3, 9.28, 7.92], [4.97, 3.25, 2.82], [2.35, 12.06, 6.49], [1.94, 14.46, 1.67], [3.72, 2.56, 14.85], [9.78, 14.64, 7.77], [14.13, 3.91, 10.79], [6.0, 14.47, 6.92], [0.52, 10.02, 13.04], [13.37, 1.3, 1.62], [13.9, 6.94, 11.04], [0.29, 7.97, 1.91], [3.83, 14.8, 9.41]]}}, "density": {"method": "The volume that VASP's r²SCAN+rVV10 gave after the learned potential's quench.", "known_error": "It was about 4% under the measured density in 32 chalcogenide glasses and films.", "g_per_cm3": 5.49}, "thermal_conductivity": {"method": "Calculated by the harmonic theory of Allen and Feldman, in r²SCAN+rVV10 without spin, by our plane-wave PAW DFT code. That relaxed the cell's atoms again at its volume, to 0.003 eV/Å, and found its force constants by perturbation theory, at 300 eV and Γ. They were interpolated to 4×4×4 wavevectors. The long-ranged forces of the Born charges are left out in this cell, and the levels there are smeared by 0.05 eV. A mode's diffusivity sums its couplings to the others by the heat flux, and we gave that sum's delta function a Gaussian's standard deviation of 0.27 meV, which is four spacings of the lower half of the modes. The modes have Bose–Einstein statistics, and the structure is frozen at every temperature. Anharmonicity, the long free paths of sound waves, any electrons' heat and a film's interfaces are left out.", "known_error": "It usually reads low, and it failed its check on changes. For about 35 chalcogenide glasses and films at room temperature, it gave a median of about 0.75 of the measured value, and 0.6 to 1.15 for eight in ten. Most bulk selenides read about 0.7, as did Ge₂Sb₂Te₅, the best-measured film, while one laboratory's films and two Te-rich glasses mostly read high. It followed the changes among bulk Ge–Ga–Se glasses, but among like tellurides it did worse than assuming none. Other temperatures are unchecked, and many such glasses soften or crystallise below 600 K.", "cautions": ["Some of these results are doubtful; see the notes after them."], "at_300_k_w_per_m_k": 0.143, "along_x_y_and_z_at_300_k_w_per_m_k": [0.166, 0.123, 0.14], "by_temperature_w_per_m_k": {"100 K": 0.137, "150 K": 0.14, "200 K": 0.142, "250 K": 0.143, "300 K": 0.143, "400 K": 0.143, "500 K": 0.144, "600 K": 0.144}, "notes_on_the_results": {"cautions": ["In this cell, some interpolated modes away from Γ are imaginary, and are left out.", "In this cell, halving or doubling the Gaussian changes the value at 300 K by 14%.", "In this cell, halving or doubling the Gaussian changes the value at 100 K by 15%.", "Its response to a field was very uneven, or off by over 10% by the program's estimate, so it was run again without the field."]}}, "run_times": ["r²SCAN+rVV10 relaxation, perturbation theory with a field and Allen–Feldman sums in our DFT code (100 atoms): 3,237 s on 16 vCPUs (AMD EPYC).", "r²SCAN+rVV10 relaxation, perturbation theory and Allen–Feldman sums in our DFT code (100 atoms): 3,528 s on 16 vCPUs (AMD EPYC)."]}